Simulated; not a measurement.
{"formula": "Ag3P11", "space_group": "Cm", "property": "infrared spectrum", "method": {"name": "r²SCAN, from the harmonic vibrations at Γ and the Born charges", "program": "dft", "known_error": "In our tests of r²SCAN on 200 measured infrared and Raman lines of 41 crystals, half of the frequencies were within 1.6% and nine in ten within 7%, soft ones worst, but no intensity was compared with a measurement."}, "notes": ["By symmetry, the optical modes are 22A′ + 17A″, seen in both Raman and infrared spectra.", "Only a few kinds of bond are examined in naming a mode's motion, so it may also stretch others.", "The lines are at their harmonic, transverse frequencies. Stability away from Γ wasn't calculated. Intensities are areas, averaged over directions and for a mole of the formula as it's written. A relative one has the largest as 100. Brackets give the direction of the field that is absorbed. Only the main shares of the kinetic energy are given."], "caution": "Some of these results are doubtful; see the notes after them.", "values": {"infrared_active_lines": 39, "strongest_line_cm-1": 432, "its_intensity_km_per_mol": 64.1, "total_intensity_km_per_mol": 465, "highest_polar_longitudinal_frequency_cm-1": 482, "lines": [{"frequency_cm-1": 52, "symmetry": "A′ (⊥ b)", "relative_intensity": 3, "raman_active": true, "kinetic_energy": "Ag 90%"}, {"frequency_cm-1": 55, "symmetry": "A′ (⊥ b)", "relative_intensity": 4, "raman_active": true, "kinetic_energy": "Ag 88%"}, {"frequency_cm-1": 70, "symmetry": "A″ (∥ b)", "relative_intensity": 0, "raman_active": true, "kinetic_energy": "Ag 84%, P 16%"}, {"frequency_cm-1": 80, "symmetry": "A′ (⊥ b)", "relative_intensity": 0, "raman_active": true, "kinetic_energy": "Ag 86%"}, {"frequency_cm-1": 80, "symmetry": "A″ (∥ b)", "relative_intensity": 0, "raman_active": true, "kinetic_energy": "Ag 92%"}, {"frequency_cm-1": 87, "symmetry": "A′ (⊥ b)", "relative_intensity": 1, "raman_active": true, "kinetic_energy": "Ag 95%"}, {"frequency_cm-1": 97, "symmetry": "A″ (∥ b)", "relative_intensity": 1, "raman_active": true, "kinetic_energy": "P 88%"}, {"frequency_cm-1": 99, "symmetry": "A′ (⊥ b)", "relative_intensity": 0, "raman_active": true, "kinetic_energy": "Ag 51%, P 49%"}, {"frequency_cm-1": 115, "symmetry": "A″ (∥ b)", "relative_intensity": 13, "raman_active": true, "kinetic_energy": "P 60%, Ag 40%"}, {"frequency_cm-1": 127, "symmetry": "A′ (⊥ b)", "relative_intensity": 17, "raman_active": true, "kinetic_energy": "Ag 58%, P 42%"}, {"frequency_cm-1": 130, "symmetry": "A″ (∥ b)", "relative_intensity": 1, "raman_active": true, "kinetic_energy": "P 98%"}, {"frequency_cm-1": 158, "symmetry": "A″ (∥ b)", "relative_intensity": 3, "raman_active": true, "kinetic_energy": "P 92%"}, {"frequency_cm-1": 167, "symmetry": "A′ (⊥ b)", "relative_intensity": 1, "raman_active": true, "kinetic_energy": "P 94%"}, {"frequency_cm-1": 201, "symmetry": "A′ (⊥ b)", "relative_intensity": 8, "raman_active": true, "kinetic_energy": "P 94%"}, {"frequency_cm-1": 201, "symmetry": "A″ (∥ b)", "relative_intensity": 12, "raman_active": true, "kinetic_energy": "P 95%"}, {"frequency_cm-1": 242, "symmetry": "A″ (∥ b)", "relative_intensity": 9, "raman_active": true, "kinetic_energy": "P 96%"}, {"frequency_cm-1": 245, "symmetry": "A′ (⊥ b)", "relative_intensity": 55, "raman_active": true, "kinetic_energy": "P 92%"}, {"frequency_cm-1": 256, "symmetry": "A″ (∥ b)", "relative_intensity": 5, "raman_active": true, "kinetic_energy": "P 98%"}, {"frequency_cm-1": 260, "symmetry": "A′ (⊥ b)", "relative_intensity": 44, "raman_active": true, "kinetic_energy": "P 94%"}, {"frequency_cm-1": 265, "symmetry": "A″ (∥ b)", "relative_intensity": 55, "raman_active": true, "kinetic_energy": "P 99%"}, {"frequency_cm-1": 281, "symmetry": "A′ (⊥ b)", "relative_intensity": 29, "raman_active": true, "kinetic_energy": "P 98%"}, {"frequency_cm-1": 285, "symmetry": "A′ (⊥ b)", "relative_intensity": 96, "raman_active": true, "kinetic_energy": "P 98%"}, {"frequency_cm-1": 298, "symmetry": "A′ (⊥ b)", "relative_intensity": 3, "raman_active": true, "kinetic_energy": "P 97%"}, {"frequency_cm-1": 353, "symmetry": "A′ (⊥ b)", "relative_intensity": 8, "raman_active": true, "kinetic_energy": "P 100%", "motion": "stretches P–P"}, {"frequency_cm-1": 364, "symmetry": "A′ (⊥ b)", "relative_intensity": 15, "raman_active": true, "kinetic_energy": "P 100%"}, {"frequency_cm-1": 388, "symmetry": "A″ (∥ b)", "relative_intensity": 4, "raman_active": true, "kinetic_energy": "P 100%", "motion": "stretches P–P"}, {"frequency_cm-1": 390, "symmetry": "A′ (⊥ b)", "relative_intensity": 0, "raman_active": true, "kinetic_energy": "P 100%", "motion": "stretches P–P"}, {"frequency_cm-1": 394, "symmetry": "A″ (∥ b)", "relative_intensity": 0, "raman_active": true, "kinetic_energy": "P 100%", "motion": "stretches P–P"}, {"frequency_cm-1": 402, "symmetry": "A′ (⊥ b)", "relative_intensity": 6, "raman_active": true, "kinetic_energy": "P 100%", "motion": "stretches P–P"}, {"frequency_cm-1": 411, "symmetry": "A′ (⊥ b)", "relative_intensity": 58, "raman_active": true, "kinetic_energy": "P 100%", "motion": "stretches P–P"}, {"frequency_cm-1": 428, "symmetry": "A″ (∥ b)", "relative_intensity": 3, "raman_active": true, "kinetic_energy": "P 100%", "motion": "stretches P–P"}, {"frequency_cm-1": 428, "symmetry": "A′ (⊥ b)", "relative_intensity": 10, "raman_active": true, "kinetic_energy": "P 100%", "motion": "stretches P–P"}, {"frequency_cm-1": 432, "symmetry": "A″ (∥ b)", "relative_intensity": 100, "raman_active": true, "kinetic_energy": "P 100%", "motion": "stretches P–P"}, {"frequency_cm-1": 439, "symmetry": "A′ (⊥ b)", "relative_intensity": 17, "raman_active": true, "kinetic_energy": "P 100%", "motion": "stretches P–P"}, {"frequency_cm-1": 442, "symmetry": "A″ (∥ b)", "relative_intensity": 79, "raman_active": true, "kinetic_energy": "P 100%", "motion": "stretches P–P"}, {"frequency_cm-1": 442, "symmetry": "A′ (⊥ b)", "relative_intensity": 13, "raman_active": true, "kinetic_energy": "P 100%", "motion": "stretches P–P"}, {"frequency_cm-1": 460, "symmetry": "A″ (∥ b)", "relative_intensity": 44, "raman_active": true, "kinetic_energy": "P 100%", "motion": "stretches P–P"}, {"frequency_cm-1": 465, "symmetry": "A″ (∥ b)", "relative_intensity": 1, "raman_active": true, "kinetic_energy": "P 100%", "motion": "stretches P–P"}, {"frequency_cm-1": 482, "symmetry": "A′ (⊥ b)", "relative_intensity": 6, "raman_active": true, "kinetic_energy": "P 100%", "motion": "stretches P–P"}]}, "structure": {"cell": {"a": 13.049, "b": 7.587, "c": 6.637, "beta": 118.92}, "sites": [["Ag", "2a", 0, 0, 0], ["Ag", "2a", 0.2921, 0, 0.0269], ["Ag", "2a", 0.589, 0, 0.7982], ["P", "2a", 0.0832, 0, 0.7245], ["P", "2a", 0.4917, 0, 0.0485], ["P", "2a", 0.8104, 0, 0.0399], ["P", "4b", 0.0209, 0.2443, 0.5272], ["P", "4b", 0.0802, 0.2713, 0.2622], ["P", "4b", 0.2627, 0.3507, 0.498], ["P", "4b", 0.3333, 0.2775, 0.2676]], "relaxed_in": "r²SCAN", "starting_structure": "a measured one from the Crystallography Open Database"}, "ground_state": {"method": "r²SCAN", "program": "dft", "energy_above_hull_meV_per_atom": 0, "magnetic_order": "none"}, "notes_on_the_results": {"notes": ["The second strongest line, at 285 cm⁻¹, is 96% as strong as the strongest, so a small error could make them change places.", "The Born charges, as means over directions and each element's atoms, are 0.59 for Ag and −0.16 for P. A line's dipole needn't follow from the mean Born charges, since their principal values run from 0.26 to 0.92 for Ag and from −1.17 to 0.93 for P.", "The remaining notes are on the crystal's structure and ground state.", "At its size, the gap in r²SCAN is typically 20 to 40% too narrow, by our tests, and can be under half the real one."]}, "run_times": {"this_property": ["r²SCAN DFPT Γ-point phonons, permittivity and Born charges with their ground state (14 atoms, 75 k-points, further k-points of its own for the field's response): 99 s on 16 vCPUs (AMD EPYC)."]}}